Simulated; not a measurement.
{"formula": "MnAu5Zn6", "space_group": "Immm", "property": "magnetic ground state among collinear orders", "method": {"name": "r²SCAN", "program": "dft", "known_error": "On metals of V to Ni other than oxides and halides in our tests, it told rightly whether a magnet has a net moment or is an antiferromagnet in 82 of 96, made strong magnets' net moments 14% too large on average, and gave moments to 13 of 22 that have no magnetic order. Its competing phases and elements may have used any of our builds. Put on one zero, their energies agreed within 0.13 meV per atom in nine of ten, but about one magnetic run in fifty ended in another state."}, "notes": ["The moments are spins alone, and a site's is that within a sphere whose radius is about 0.4 of its atom's shortest bond.", "A label such as Au3 counts that element's sites, in the structure's order.", "The values with spin–orbit coupling rest on a further run, with no atom moved and the spins started along c. All the others leave it out.", "Moments that are too large can reverse the polarisation's sign, as they do in iron.", "In our tests r²SCAN made most magnetic metals' net moments too large, a few by over half. A weak moment can be several times too large, and even a large one may not be real."], "caution": "Some of these results are doubtful; see the notes after them.", "values": {"magnetic_order": "ferromagnetic", "kind_of_order_is_decided_in_this_method": true, "net_moment_μB_per_formula_unit": 4.18, "magnetisation_T": 0.26, "site_moments_μB": {"Mn": 4.08, "Au3": 0.05}, "spin_polarisation_at_fermi_level_percent": -15, "with_spin_orbit": {"sizes_of_spin_moments_μB": {"Mn": 4.06}, "net_spin_moment_μB_per_formula_unit": 4.11}, "without_it_on_the_same_k_points": {"sizes_of_spin_moments_μB": {"Mn": 4.06}, "net_spin_moment_μB_per_formula_unit": 4.11}, "list_of_orders": [{"order": "parallel spins", "energy_meV_per_magnetic_atom": 0}, {"order": "spins opposed in all of the Mn–Mn pairs at 4.13 Å, none at 7.28 Å and half at 7.47 Å", "energy_meV_per_magnetic_atom": 17.8}, {"order": "spins opposed in half of the Mn–Mn pairs at 4.13 Å, none at 7.28 Å and 1/4 at 7.47 Å", "energy_meV_per_magnetic_atom": 24}, {"order": "spins opposed in all of the Mn–Mn pairs at 4.13 Å, all at 7.28 Å and half at 7.47 Å", "energy_meV_per_magnetic_atom": 28}]}, "structure": {"cell": {"a": 4.129, "b": 7.279, "c": 12.378}, "sites": [["Mn", "2a", 0, 0, 0], ["Au", "2d", 0.5, 0, 0.5], ["Au", "4i", 0, 0, 0.3221], ["Au", "4j", 0.5, 0, 0.1519], ["Zn", "4h", 0, 0.2365, 0.5], ["Zn", "8l", 0, 0.2581, 0.1666]], "relaxed_in": "r²SCAN", "starting_structure": "a calculated one from the Alexandria database"}, "ground_state": {"method": "r²SCAN", "program": "dft", "energy_above_hull_meV_per_atom": 27}, "notes_on_the_results": {"notes": ["By their coarse meshes of k-points, the list's energies can be several meV off.", "The polarisation is averaged over about 0.1 eV, and is negative since it favours the minority spin.", "This is the lowest state found from six collinear starts. The list's distances and energies, per Mn, are from rougher runs with fewer k-points, on the structure relaxed from parallel spins. With the two compared states relaxed and with the full k-points, the best other state lies 5.6 meV per Mn higher. The list leaves out further states, from +31 up."]}}